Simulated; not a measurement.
{"formula": "AlCrO2Cl2", "space_group": "Pmm2", "property": "magnetic ground state among collinear orders", "method": {"name": "r²SCAN+U+rVV10 (U = 1 eV on Cr)", "program": "dft", "known_error": "On oxides and halides with a U in our tests, it told rightly whether a magnet has a net moment or is an antiferromagnet in 158 of 184, missed measured ordered moments by 0.3 μB on average, and gave an order to 10 of 11 that really have none. Its competing phases and elements may have used any of our builds. Put on one zero, their energies agreed within 0.13 meV per atom in nine of ten, but about one magnetic run in fifty ended in another state."}, "notes": ["The moments are spins alone, and a site's is that within a sphere whose radius is about 0.4 of its atom's shortest bond.", "In our tests on oxides, the gap in r²SCAN with a U missed measured ones by 0.5 eV on average, and was about as often too wide as too narrow."], "caution": "Some of these results are doubtful; see the notes after them.", "structure": {"cell": {"a": 3.147, "b": 3.757, "c": 7.758}, "sites": [["Al", "1a", 0, 0, 0], ["Cr", "1d", 0.5, 0.5, 0.2139], ["O", "1b", 0, 0.5, 0.0485], ["O", "1c", 0.5, 0, 0.1502], ["Cl", "1b", 0, 0.5, 0.433], ["Cl", "1c", 0.5, 0, 0.7836]], "relaxed_in": "r²SCAN+U+rVV10 (U = 1 eV on Cr)", "starting_structure": "a calculated one from the Open Quantum Materials Database"}, "values": {"magnetic_order": "antiferromagnetic", "kind_of_order_is_decided_in_this_method": true, "net_moment_μB_per_formula_unit": 0.0, "site_moments_μB": {"Cr": [2.41, -2.41]}, "list_of_orders": [{"order": "the ground state's order (spins opposed in half of the Cr–Cr pairs at 3.15 Å, none at 3.76 Å and none at 7.75 Å)", "energy_meV_per_magnetic_atom": -0.3}, {"order": "spins opposed in half of the Cr–Cr pairs at 3.15 Å, none at 3.76 Å and all at 7.75 Å", "energy_meV_per_magnetic_atom": -0.3}, {"order": "spins opposed in half of the Cr–Cr pairs at 3.15 Å, none at 3.76 Å and half at 7.75 Å", "energy_meV_per_magnetic_atom": -0.3}, {"order": "spins opposed in none of the Cr–Cr pairs at 3.15 Å, none at 3.76 Å and all at 7.75 Å", "energy_meV_per_magnetic_atom": 0.0}, {"order": "parallel spins", "energy_meV_per_magnetic_atom": 0}, {"order": "spins opposed in half of the Cr–Cr pairs at 3.15 Å, all at 3.76 Å and none at 7.75 Å", "energy_meV_per_magnetic_atom": 18.4}]}, "ground_state": {"method": "r²SCAN+U+rVV10", "program": "dft", "energy_above_hull_meV_per_atom": 90}, "notes_on_the_results": {"notes": ["By their coarse meshes of k-points, the list's energies can be several meV off.", "Spins are opposed in half of the Cr–Cr pairs at 3.15 Å and in none at 3.76 Å. The spins form (100) layers 3.1 Å apart, two up and two down. The pairs that O bridges at over 140° are Cr–O–Cr at 3.76 Å (150°), all parallel.", "This is the lowest state found from 15 collinear starts. The list's distances and energies, per Cr, are from rougher runs with fewer k-points, on the structure relaxed from parallel spins. With the two compared states relaxed and with the full k-points, this state lies 1.1 meV per Cr below parallel spins. The list leaves out further states, from 0.0 up."]}}